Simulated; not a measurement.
{"formula": "Ag3Sc3AlSe8", "space_group": "R-3m", "property": "relaxed structure and formation energy", "method": {"name": "r²SCAN", "program": "dft", "known_error": "On compounds other than oxides and halides in our tests, it missed measured formation enthalpies by 0.06 eV per atom and volumes by 1.6% on average. Its competing phases and elements may have used any of our builds. Put on one zero, their energies agreed within 0.13 meV per atom in nine of ten, but about one magnetic run in fifty ended in another state."}, "notes": ["A learned potential took the relaxation's first steps, and DFT finished it. No distortion of lower symmetry was looked for, except any that an order of spins or orbitals brings, so the crystal may be unstable against one.", "The hull is built from a list of measured and predicted phases of these elements, in the same method. Most of those were relaxed by a learned potential and then loosely by DFT, which in a few left the potential's cell as it was.", "In our tests the cohesive energies of 22 transition metals missed by 0.4 eV per atom on average, and a compound carries its elements' errors in proportion.", "The states at the Fermi level are averaged over about 0.1 eV.", "A label such as Se1 counts that element's sites, in the structure's order.", "Our list of phases has no other structure of this formula, so none was compared."], "values": {"formation_energy_eV_per_atom": -1.126, "energy_above_hull_meV_per_atom": 86, "cohesive_energy_eV_per_atom": 4.09, "band_gap_eV": 0.0, "states_at_fermi_level_per_eV_per_atom": 0.28, "unenhanced_sommerfeld_coefficient_mJ_per_K2_per_mol_of_atoms": 0.67, "density_g_per_cm3": 5.46, "volume_Å3_per_atom": 22.63, "magnetic_order": "none", "dimensions_of_bonding": 3, "is_polar": false, "nearest_neighbours_Å": {"Al–Se": 2.59, "Sc–Se": 2.68, "Ag–Se": 2.82}, "neighbours": {"Ag": "6 Se (4 at 2.82 and 2 at 2.86 Å) [AgSe₆ octahedron, angles 82 to 98°]", "Sc": "6 Se (2 at 2.68 and 4 at 2.73 Å) [ScSe₆ octahedron, angles 84 to 96°]", "Al": "6 Se at 2.59 Å [AlSe₆ octahedron]", "Se1": "3 Sc at 2.68 Å and 3 Ag at 2.86 Å", "Se2": "1 Al at 2.59 Å, 2 Sc at 2.73 Å and 2 Ag at 2.82 Å"}, "shortest_distances_of_other_pairs_Å": {"Ag–Ag": 3.88, "Sc–Sc": 3.88, "Sc–Al": 3.88, "Ag–Sc": 3.96, "Ag–Al": 3.96}, "lowest_mixture_of_other_formulas": [{"formula": "Sc2Se3", "space_group": "Fddd", "share_of_atoms": 0.5, "formation_energy_eV_per_atom": -1.97, "structure_is_from": "the Materials Project"}, {"formula": "Ag9AlSe6", "space_group": "P2_13", "share_of_atoms": 0.222, "formation_energy_eV_per_atom": -0.291, "structure_is_from": "the Materials Project"}, {"formula": "AgAlSe2", "space_group": "I-42d", "share_of_atoms": 0.211, "formation_energy_eV_per_atom": -0.741, "structure_is_from": "the Materials Project"}, {"formula": "AgSe2", "space_group": "Pnnm", "share_of_atoms": 0.067, "formation_energy_eV_per_atom": -0.088, "structure_is_by_analogy": true}], "energy_above_that_mixture_meV_per_atom": 86}, "structure": {"cell": {"a": 7.752, "c": 19.571}, "sites": [["Ag", "9d", 0.5, 0, 0.5], ["Sc", "9e", 0.5, 0, 0], ["Al", "3a", 0, 0, 0], ["Se", "6c", 0, 0, 0.2578], ["Se", "18h", 0.1586, 0.8414, 0.0755]], "relaxed_in": "r²SCAN", "before_relaxation": {"source": "a calculated one from the Alexandria database", "space_group": "R-3m", "cell": {"a": 7.78, "c": 19.765}, "sites": [["Ag", "9d", 0.5, 0, 0.5], ["Sc", "9e", 0.5, 0, 0], ["Al", "3a", 0, 0, 0], ["Se", "6c", 0, 0, 0.2579], ["Se", "18h", 0.1584, 0.8416, 0.0754]]}}, "notes_on_the_results": {"notes": ["Through its 6 Se, Ag shares edges with 4 Ag, 4 Sc and 2 Al, and corners with 6 Sc. Through its 6 Se, Sc shares edges with 4 Ag, 4 Sc and 2 Al, and corners with 6 Ag. Through its 6 Se, Al shares edges with 6 Ag and 6 Sc.", "The formation energy is relative to fcc Ag, hcp Sc (ferromagnetic in r²SCAN, unlike the real metal; the moments lower that metal by about 40 meV per Sc atom), fcc Al and trigonal Se.", "No lower state came from starting with parallel spins.", "Its Fermi level lies about 0.3 eV below a gap of about 1.1 eV, with 1 hole between them for every 15 atoms."]}, "run_times": {"relaxation_and_ground_state": ["The learned potential PET-MAD, first guess at the structure, which DFT may not use (15 atoms): 11 s on 4 vCPUs (AMD EPYC).", "r²SCAN single point, 4 runs (15 atoms): from 21 s (100 k-points, light settings) to 32 s (100 k-points, spin-polarised, light settings) on 4 vCPUs (Intel Xeon), summing to 1.8 min.", "r²SCAN single point (15 atoms, 320 k-points): 11 s on 16 vCPUs (Intel Xeon).", "r²SCAN relaxation (15 atoms, 5×5×5 k-mesh, 4 steps): 11 s on 16 vCPUs (Intel Xeon).", "r²SCAN single point with band energies (15 atoms, 5×5×5 k-mesh, bands at 101 k-points): 22 s on 16 vCPUs (Intel Xeon).", "Together these used 20 vCPU-minutes."]}}